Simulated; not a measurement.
{"formula": "Ti2NbAl5", "space_group": "I4/mmm", "property": "relaxed structure and formation energy", "method": {"name": "r²SCAN", "program": "dft", "known_error": "On alloys and other crystals with few anions or none in our tests, it missed measured formation enthalpies by 0.05 eV per atom and volumes by 1.5% on average. Its competing phases and elements may have used any of our builds. Put on one zero, their energies agreed within 0.13 meV per atom in nine of ten, but about one magnetic run in fifty ended in another state."}, "notes": ["A learned potential took the relaxation's first steps, and DFT finished it. No distortion of lower symmetry was looked for, except any that an order of spins or orbitals brings, so the crystal may be unstable against one.", "The hull is built from a list of measured and predicted phases of these elements, in the same method. Most of those were relaxed by a learned potential and then loosely by DFT, which in a few left the potential's cell as it was.", "In our tests the cohesive energies of 22 transition metals missed by 0.4 eV per atom on average, and a compound carries its elements' errors in proportion.", "The states at the Fermi level are averaged over about 0.1 eV.", "A label such as Al1 counts that element's sites, in the structure's order.", "The formation energy is relative to ω-Ti (lower in r²SCAN than its usual form), bcc Nb and fcc Al.", "Our list of phases has no other structure of this formula, so none was compared."], "structure": {"cell": {"a": 3.933, "c": 16.417}, "sites": [["Ti", "4e", 0, 0, 0.2445], ["Nb", "2a", 0, 0, 0], ["Al", "2b", 0, 0, 0.5], ["Al", "8g", 0, 0.5, 0.1273]], "relaxed_in": "r²SCAN", "before_relaxation": {"source": "a calculated one from the Alexandria database", "space_group": "I4/mmm", "cell": {"a": 3.946, "c": 16.504}, "sites": [["Ti", "4e", 0, 0, 0.2446], ["Nb", "2a", 0, 0, 0], ["Al", "2b", 0, 0, 0.5], ["Al", "8g", 0, 0.5, 0.1275]]}}, "values": {"formation_energy_eV_per_atom": -0.433, "energy_above_hull_meV_per_atom": 29, "cohesive_energy_eV_per_atom": 4.65, "band_gap_eV": 0.0, "states_at_fermi_level_per_eV_per_atom": 0.61, "unenhanced_sommerfeld_coefficient_mJ_per_K2_per_mol_of_atoms": 1.44, "density_g_per_cm3": 4.23, "volume_Å3_per_atom": 15.87, "magnetic_order": "none", "dimensions_of_bonding": 3, "is_polar": false, "nearest_neighbours_Å": {"Ti–Al": 2.75, "Nb–Al": 2.78}, "neighbours": {"Ti": "8 Al (4 at 2.75 and 4 at 2.88 Å) and 4 Ti at 2.79 Å [cuboctahedron]", "Nb": "12 Al (4 at 2.78 and 8 at 2.87 Å) [cuboctahedron]", "Al1": "4 Nb at 2.78 Å and 8 Al at 2.87 Å [cuboctahedron]", "Al2": "4 Ti (2 at 2.75 and 2 at 2.88 Å), 6 Al (4 at 2.78 and 2 at 2.87 Å) and 2 Nb at 2.87 Å [cuboctahedron]"}, "shortest_distances_of_other_pairs_Å": {"Nb–Nb": 3.93}, "lowest_mixture_of_other_formulas": [{"formula": "NbAl3", "space_group": "I4/mmm", "share_of_atoms": 0.5, "formation_energy_eV_per_atom": -0.481, "structure_is_from": "the Materials Project"}, {"formula": "TiAl", "space_group": "P4/mmm", "share_of_atoms": 0.5, "formation_energy_eV_per_atom": -0.444, "structure_is_from": "the Materials Project"}], "energy_above_that_mixture_meV_per_atom": 29}, "notes_on_the_results": {"notes": ["The relaxed crystal is itself among the listed phases, one from Alexandria.", "No lower state came from starting with parallel or opposed spins. The first, coarse run had moments, which died in the relaxation."]}, "run_times": {"relaxation_and_ground_state": ["The learned potential PET-MAD, first guess at the structure, which DFT may not use (8 atoms): 9 s on 4 vCPUs (Intel Xeon).", "r²SCAN single point, 10 runs (8 atoms): from 6 s (243 k-points, light settings) to 12 s (243 k-points, spin-polarised, light settings) on 4 vCPUs (AMD EPYC), summing to 82 s.", "r²SCAN single point, 4 runs (16 atoms, spin-polarised, light settings): from 6 s (196 k-points) to 11 s (200 k-points) on 16 vCPUs (AMD EPYC), summing to 36 s.", "r²SCAN relaxation, 2 runs (8 atoms, 400 k-points, spin-polarised, 8 steps): 11 s each on 16 vCPUs (AMD EPYC).", "r²SCAN single point with band energies (8 atoms, 400 k-points, bands at 157 k-points): 14 s on 4 vCPUs (AMD EPYC).", "Together these used 22 vCPU-minutes."]}}